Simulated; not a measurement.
{"formula": "CaCoN", "space_group": "P4/mmm", "property": "electronic permittivity and Born charges", "method": {"name": "HSE06 perturbation theory, with the ions held, on the structure from r²SCAN, in its magnetic order", "program": "dft", "known_error": "In our tests of HSE06 on 15 magnetic insulators, beside four in which it gave no value or didn't finish, the electronic permittivity was typically 6% from the measured one, and no crystal's mean error was much over 10%, except in two compounds of Eu, whose values were 20 and 51% too high."}, "notes": ["The indices and the reflectance, at normal incidence, hold well below the gap and above the vibrations, and the polarisability is by Clausius and Mossotti's relation. A single permittivity is a mean over directions, and the single index and the reflectance follow from the mean electronic permittivity. The principal indices are listed lowest first, and the birefringence is their spread.", "Tensors have x along a and y in the plane of a and b, and a Born tensor is that of the atom at its site's listed position, with a row for each direction of the field.", "The structure's stability wasn't tested in HSE06.", "The remaining notes are on the crystal's structure and ground state.", "r²SCAN can choose the wrong magnetic order, or give one to a crystal that really has none."], "caution": "Some of these results are doubtful; see the notes after them.", "structure": {"cell": {"a": 3.574, "c": 3.528}, "sites": [["Ca", "1a", 0, 0, 0], ["Co", "1d", 0.5, 0.5, 0.5], ["N", "1c", 0.5, 0.5, 0]], "relaxed_in": "r²SCAN", "starting_structure": "a calculated one from the Alexandria database"}, "values": {"electronic_permittivity": 10.3, "refractive_index": 3.21, "principal_refractive_indices": [3.004, 3.312, 3.312], "birefringence": 0.308, "reflectance_below_the_gap": 0.276, "electronic_polarisability_Å3_per_formula_unit": 8.14, "electronic_permittivity_tensor": [[11.0, 0, 0], [0, 11.0, 0], [0, 0, 9.02]], "born_charges_e": [{"site": "Ca", "mean": 2.63, "tensor": [[3.02, 0, 0], [0, 3.02, 0], [0, 0, 1.83]]}, {"site": "Co", "mean": -0.32, "tensor": [[-1.75, 0, 0], [0, -1.75, 0], [0, 0, 2.54]]}, {"site": "N", "mean": -2.31, "tensor": [[-1.28, 0, 0], [0, -1.28, 0], [0, 0, -4.37]]}]}, "ground_state": {"method": "r²SCAN", "program": "dft", "energy_above_hull_meV_per_atom": 23, "magnetic_order": "antiferromagnetic"}, "notes_on_the_results": {"notes": ["Where the gap without exact exchange is narrow or closed, as it is here, HSE06's electronic permittivity can be far off.", "The remaining notes are on the crystal's structure and ground state.", "The crystal lies 23 meV per atom above another structure of this formula, one built by analogy with a form of CaNiN, in space group P4_2/mmc.", "Calculated moments can open a gap as narrow as this crystal's in one that is really a metal, as r²SCAN's do in TaSe₂, though a real gap may also be wider."]}, "run_times": {"this_property": ["HSE06 single point (6 atoms, 5×5×5 k-mesh, spin-polarised): 15 s on 16 vCPUs (Intel Xeon).", "HSE06 DFPT permittivity and Born charges with their ground state (6 atoms, 5×5×5 k-mesh, 1,200-point non-uniform k-mesh for the field's response in a reduced basis, 3×3×3 k-mesh for the exact exchange in that response, spin-polarised): 12 min on 32 vCPUs (Intel Xeon).", "Together these used 6.4 vCPU-hours."]}}